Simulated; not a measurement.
{"property": "capture of carriers at a defect's level", "host": "α-Al₂O₃", "formula": "Al2O3", "space_group": "R-3c", "defect": "Ge on a site of Al next to La on a site of Al", "symbol": "Ge_Al–La_Al", "level": "(+3/+2)", "series": ["Capture at the levels of Ge_Al–La_Al in α-Al₂O₃", "Capture at the (+3/+2) level of Ge_Al in α-Al₂O₃, alone and with a neighbouring defect", "Capture at the (+3/+2) level of La_Al in α-Al₂O₃, alone and with a neighbouring defect"], "method": "Every value is calculated by DFT, and not measured, in our plane-wave PAW DFT code. Each is under its method's name: the screened hybrid HSE06; DD-r²SCAN, which is r²SCAN with a share of 1/ε∞ = 0.322 of unscreened exact exchange; the middle-range hybrid HISS; or plain r²SCAN, whose gap is too narrow. The cell has 190 sites, on r²SCAN's lattice, with one mean-value k-point and smooth cutoffs centred on 510 eV (HSE06 and HISS) and 540 eV (DD-r²SCAN and r²SCAN). Each charge's start came from a search of many sites, shapes and spins in r²SCAN and HSE06, on an earlier build. HSE06 relaxed those starts. To find two states that a downhill path joins, one charge's structure is then given the other charge and relaxed. Each method relaxed both states at those spins, and followed each along the line through the minima, with closed shells kept unpolarised. Lower electronic states were searched for at both minima's structures, and not at the other points. The points take a looser SCF tolerance than the default, which moved a test's energy by under 0.2 meV. Where the carrier leaves its orbital on the defect, the difference of the two curves is extended as a straight line. Levels have Kumagai and Oba's correction (Phys. Rev. B 89, 195205), and count from that method's own band edges. The ions beyond the cell are added, as a second vibration that a point charge displaces, to the relaxation energies, Huang–Rhys factors, light, barriers and cross-sections. Cross-sections follow Alkauskas, Yan and Van de Walle (Phys. Rev. B 90, 075202), on each method's anharmonic curves. All take HSE06's electron–phonon coupling with the bands within 26 meV of the edge, uncorrected for the cell's charge, and a point charge's Sommerfeld factor at HSE06's harmonic mean mass. That analysis is by our own code. There is no spin–orbit coupling, dispersion term, vibrational entropy or narrowing of the gap by vibrations.", "lab_check": {"result": "This kind missed most of the marks that were set before it was compared with measurements. Only its levels passed. The figures are HSE06's, mostly for Si, Ge and GaN, and no gate oxide or silicon nitride was checked.", "levels": "Passed in HSE06 and DD-r²SCAN, and missed in the other two. 55 of 57 were found, and missed by 0.13 eV on average (10% of the gap), and by up to 0.67. DD-r²SCAN's missed by 0.13, HISS's by 0.18 and r²SCAN's by 0.28. Differences within a host missed by 0.14 eV, which is 90% of their mean size, though those over 0.2 eV had the right sign in 93% of pairs. The only three in oxides (Ga₂O₃ and ZnO) were all about 0.4 eV too shallow (34 to 71% of their depth). HSE06's gaps of GaN and AlN are 8% too narrow, and the other hybrids' 5 to 16% too wide. Oxides' gaps may be further off.", "relaxation_energies": "Missed. 20 were too large by 0.17 eV on average (53% of the measured mean), as an offset and not a factor, and the other hybrids' were larger still. In GaN about 0.07 eV of that comes from how the measured ones are defined. Changes within a host were good to 28%, and those over 0.1 eV had the right sign in 96% of pairs. Ten phonon energies were 37% too low, largely as they leave out the ions beyond the cell.", "light": "Missed. All 16 energies were too low, by 0.45 eV on average (17%; DD-r²SCAN's missed by 12% and HISS's by 11%) and by up to 1.3 in ZnO, though changes over 0.2 eV within a host all had the right sign. Ten widths in GaN were within 11% on average, but their order was unreliable.", "cross_sections": "Missed badly. 30 of 44 got a value. The 16 that release under three times their relaxation energy were off by a median factor of 10, and by up to 10⁵. The other 14 were off by a median factor of about 6,000, and by up to 10¹⁰ or more, nearly all too low, as were all 7 at attractive centres.", "barriers": "Missed. The cross-sections' own had a value for only 11, which missed by 0.02 eV on average, or as much as their size. Of the 16 classical barriers on the curves, 8 were under 0.1 eV, and the rest were 0.12 to 2.3 eV. So a high barrier or a small cross-section here doesn't show that the real capture is slow."}, "known_error": "A random sample, of 69 levels of 25 defects, was repeated in HSE06 in a cell about twice as large, at one k-point. In gaps over 2 eV the levels moved by 0.3% of the gap on average, the relaxation energies by 1.5% of their mean and the barriers by 5% of theirs. In narrower gaps those were 1.3%, 7% and 27%, the last mostly in a few cases. Cross-sections typically moved under twofold, but at worst by over 10⁵ (in Ge). By the later, fuller set of those repeats, about one in nine distances between the minima, and one in seven Huang–Rhys factors, moved by 10% or more. Searching 26 crossings in all coordinates changed their barriers by about 20% of their mean, and lowered 5 by over 0.1 eV. In a small cell, VASP's HSE06 repeated 172 sums of the two relaxation energies to 0.3% of their mean in the wider gaps, and to 0.5% in the narrower. In one more it ended in another electronic state, and was 55% higher. A barrier that rests on an extended curve is rough. Searching 61 defects again, with three times the random moves, found a lower state at 7 of their 183 stable charges (4%).", "definitions": "Q is the mass-weighted distance along the straight line from the higher charge's minimum (x = 0) to the lower's (x = 1). A charge's relaxation energy is its energy at the other's structure above its own minimum. Its phonon energy is from the cell's curvature along Q about that minimum, and its Huang–Rhys factor counts the phonons in its relaxation. A barrier on the curves is the least classical energy at which the two states meet, with the carrier at its band's edge. Tunnelling or a crossing off the line can make a real activation energy far lower, and a repulsive centre's field adds to it. Marcus's is (released − λ)²/4λ, for the mean relaxation energy λ, where the two are within twofold. A capture is inverted if it releases more than the final charge's relaxation energy. Light's energies are vertical ones, between the level and that band's edge. They're given where they lie in the gap and both charges keep the carrier on the defect, and don't show that it glows. A width is at half height, for a Gaussian. It takes one vibration along the line for all those in the cell, and so is narrower than they would give wherever soft and stiff ones both take part. A cross-section is for direct capture by many phonons alone, into one final structure, and is the coefficient over √(3kT/m), with the density-of-states mass. It leaves out capture through excited or hydrogen-like states, other vibrations, Auger capture and light, so a real one can be far larger. The carrier is taken to be in its band, though many oxides trap holes by themselves. A host's atom between the sites, with an empty site beside it, has sometimes just swung aside by about 1 Å, with its bonds whole. A small v is a vacancy.", "notes_with_values_in_HSE06_unless_they_name_another_method": ["Some of these results are doubtful; see the notes after them."], "band_gap_eV": {"HSE06": 8.11, "DD-r²SCAN": 10.15, "HISS": 9.45, "r²SCAN": 7.15}, "level_above_valence_band_eV": {"HSE06": 0.08, "DD-r²SCAN": 1.1, "HISS": 0.55, "r²SCAN": -0.49}, "distance_between_the_minima_u½Å": {"HSE06": 2.03, "DD-r²SCAN": 2.28, "HISS": 2.26, "r²SCAN": 1.2}, "longest_move_of_an_atom_Å": {"HSE06": 0.19, "DD-r²SCAN": 0.22, "HISS": 0.21, "r²SCAN": 0.07}, "part_of_each_relaxation_energy_from_ions_beyond_the_cell_eV": 0.39, "states": [{"charge": 3, "net_spin_μB": 2, "structure_in_HSE06": "One Ge lies on a 6-fold site of Al, with 6 O at 1.86 to 1.94 Å. One La lies 0.61 Å from a 6-fold site of Al, with 10 O at 2.12 to 3.00 Å. Those two atoms are 3.18 Å apart.", "relaxation_is_a_rough_one_from_an_extended_curve_in": "HSE06 and r²SCAN", "relaxation_energy_eV": {"HSE06": 1.33, "DD-r²SCAN": 1.44, "HISS": 1.4, "r²SCAN": 0.55}, "phonon_energy_meV": {"HSE06": 44, "DD-r²SCAN": 47, "HISS": 47, "r²SCAN": 30}, "Huang_Rhys_factor": {"HSE06": 25.0, "DD-r²SCAN": 26.0, "HISS": 25.0, "r²SCAN": 8.7}}, {"charge": 2, "net_spin_μB": 1, "structure_in_HSE06": "One Ge lies on a 6-fold site of Al, with 6 O at 1.87 to 1.93 Å. One La lies 0.61 Å from a 6-fold site of Al, with 11 O at 2.13 to 3.04 Å. Those two atoms are 3.18 Å apart.", "relaxation_energy_eV": {"HSE06": 1.52, "DD-r²SCAN": 1.94, "HISS": 1.93, "r²SCAN": 0.61}, "phonon_energy_meV": {"HSE06": 54, "DD-r²SCAN": 54, "HISS": 54, "r²SCAN": 40}, "Huang_Rhys_factor": {"HSE06": 24.0, "DD-r²SCAN": 32.0, "HISS": 32.0, "r²SCAN": 9.1}}], "electron_capture": {"reaction": "Ge_Al–La_Al(+3) + e⁻ → Ge_Al–La_Al(+2)", "centre": "attractive", "energy_released_eV": {"HSE06": 8.03, "DD-r²SCAN": 9.05, "HISS": 8.89, "r²SCAN": 7.64}, "barrier_rests_on_an_extended_curve_in": "HSE06, DD-r²SCAN, HISS and r²SCAN", "barrier_on_the_curves_eV": {"HSE06": "over 2.5", "DD-r²SCAN": "over 2.5", "HISS": "over 2.5", "r²SCAN": "over 2.5"}, "Marcus's_barrier_eV": {"HSE06": "over 2.5", "DD-r²SCAN": "over 2.5", "HISS": "over 2.5", "r²SCAN": "over 2.5"}, "emitted_light_eV": {"HSE06": 6.51, "DD-r²SCAN": 7.11, "HISS": 6.97, "r²SCAN": 7.03}, "its_width_at_0_K_eV": {"DD-r²SCAN": 0.79, "HISS": 0.79}, "doubts_on_the_cross_section": "In HSE06 the capture releases over three times its relaxation energy, where one vibration gives far too little, and other routes usually take over. The coupling was taken at a minimum beyond the stretch over which the curves follow one orbital, so it may be another orbital's. An attractive centre often captures much faster through its hydrogen-like states.", "direct_multiphonon_cross_section_at_300_K_cm²": {"HSE06": "under 1e-24", "DD-r²SCAN": "under 1e-24", "HISS": "under 1e-24", "r²SCAN": "under 1e-24"}, "in_HSE06": {"coupling_eV_per_u½Å": 0.013, "coupling_taken_at": "Ge_Al–La_Al(+3)", "Sommerfeld_factor_at_300_K": 30.0}}, "hole_capture": {"reaction": "Ge_Al–La_Al(+2) + h⁺ → Ge_Al–La_Al(+3)", "centre": "repulsive", "energy_released_eV": {"HSE06": 0.08, "DD-r²SCAN": 1.1, "HISS": 0.55, "r²SCAN": -0.49}, "barrier_rests_on_an_extended_curve_in": "HSE06, DD-r²SCAN and r²SCAN", "barrier_on_the_curves_eV": {"DD-r²SCAN": 0.05}, "Marcus's_barrier_eV": {"HSE06": 0.32, "DD-r²SCAN": 0.05, "HISS": 0.19, "r²SCAN": 0.49}, "absorbed_light_that_frees_the_carrier_eV": {"HSE06": 1.6, "DD-r²SCAN": 3.04, "HISS": 2.48, "r²SCAN": 0.12}, "doubts_on_the_cross_section": "The coupling was taken at a minimum beyond the stretch over which the curves follow one orbital, so it may be another orbital's. A point charge overstates the repulsion of so heavy or weakly screened a carrier.", "direct_multiphonon_cross_section_at_300_K_cm²": {"HSE06": "under 1e-24", "DD-r²SCAN": 1.1e-20, "HISS": 6e-23}, "in_HSE06": {"coupling_eV_per_u½Å": 0.027, "coupling_taken_at": "Ge_Al–La_Al(+3)", "Sommerfeld_factor_at_300_K": 5.9e-06}}, "agreement_between_methods": {"the_level_lies": {"in the gap's lower half": "HSE06, DD-r²SCAN and HISS", "outside the gap": "r²SCAN"}, "the_lower_barrier_on_the_curves_is": {"the hole's": "HSE06, DD-r²SCAN, HISS and r²SCAN"}, "the_electron's_capture_is": {"inverted": "HSE06, DD-r²SCAN, HISS and r²SCAN"}, "the_hole's_capture_is": {"not inverted": "HSE06, DD-r²SCAN, HISS and r²SCAN"}, "range_of_λ_among_the_hybrids_as_percent_of_its_mean": 17}, "atoms_in_HSE06": {"orbital_that_takes_the_carrier": "By Löwdin's projections at x = 0.5 and one k-point, which can make like atoms differ, it has 42% on O13 (mostly p), 27% on O8 (mostly p) and 6% on La1 (mostly d), and 13% on the half of the atoms that is furthest from the defect.", "bonds_and_near_distances_that_change_most_Å_from_+3_to_+2": ["O13–Al1 2.277 → 1.993", "O8–O13 2.13 → 2.31", "Al3–O13 1.945 → 1.807", "Al1–O10 1.802 → 1.908", "Al2–O15 1.878 → 1.971", "O8–La1 2.218 → 2.129", "O11–La1 3.109 → 3.032"], "columns": "atom | place at x = 0, in Å from the defect's middle | move to x = 1, in Å | moments at x = 0 and 1, in μB | Bader charges likewise", "nearest_atoms": ["Ge1 | -0.02 -0.03 -1.59 | 0.01 0.00 0.01 | 0.00 0.00 | 2.60 2.59", "La1 | 0.02 0.03 1.59 | -0.07 0.02 0.01 | 0.06 0.04 | 2.15 2.13", "O1 | -0.75 -1.49 -2.48 | 0.01 0.00 -0.01 | 0.00 0.00 | -1.57 -1.58", "O2 | -0.92 1.34 -2.49 | 0.00 0.00 0.00 | 0.00 0.00 | -1.58 -1.58", "O3 | 1.61 0.08 -2.49 | 0.01 0.00 0.00 | 0.00 0.00 | -1.58 -1.58", "O4 | -1.52 -0.03 -0.38 | -0.02 -0.01 -0.02 | 0.01 0.00 | -1.55 -1.55", "O5 | 0.76 -1.32 -0.39 | -0.01 0.00 0.00 | 0.01 0.01 | -1.55 -1.55", "O6 | 0.73 1.31 -0.40 | -0.01 0.01 -0.01 | 0.00 0.00 | -1.56 -1.56", "O7 | -1.12 -1.74 1.84 | -0.01 -0.03 0.00 | 0.01 0.00 | -1.61 -1.62", "O8 | 2.21 -0.23 1.89 | -0.15 0.10 -0.04 | 0.27 0.01 | -1.43 -1.61", "O9 | -0.95 2.00 1.88 | -0.02 0.04 0.01 | 0.31 0.33 | -1.39 -1.38", "O10 | 0.66 -1.46 3.91 | 0.04 -0.01 -0.02 | 0.00 0.00 | -1.71 -1.71", "O11 | -3.08 -0.11 1.81 | 0.00 0.00 0.00 | 0.00 0.00 | -1.71 -1.71", "Al1 | 2.36 -1.44 3.30 | 0.11 0.04 -0.14 | 0.01 0.00 | 2.58 2.59", "O12 | -0.78 4.09 1.70 | -0.01 0.02 0.01 | 0.52 0.50 | -1.25 -1.27", "O13 | 3.96 -1.43 1.68 | -0.03 -0.05 0.13 | 0.56 0.00 | -1.21 -1.72", "O14 | -3.24 -2.70 1.80 | -0.01 -0.01 0.00 | 0.00 0.00 | -1.71 -1.72", "Al2 | 4.81 0.05 0.92 | -0.04 -0.09 0.07 | 0.01 0.00 | 2.59 2.59", "Al3 | 4.79 -2.84 2.73 | 0.00 0.03 -0.06 | 0.01 0.00 | 2.59 2.59", "O15 | 5.48 1.26 -0.36 | 0.00 -0.03 0.02 | 0.00 0.00 | -1.72 -1.72"]}, "curves_in_HSE06": {"columns": "x | Q in u½Å | the cell's energy in eV above its own minimum, of Ge_Al–La_Al(+3) | of Ge_Al–La_Al(+2). Brackets mark a point that the curve leaves out, as one charge's electrons are changing their state there or before it, and a dash one that wasn't obtained.", "points": ["-1.58 | -3.21 | 2.599 | –", "-1.17 | -2.37 | 1.402 | –", "-0.77 | -1.57 | 0.606 | –", "-0.39 | -0.80 | 0.153 | (1.450)", "0.00 | 0.00 | 0.000 | (1.123)", "0.25 | 0.51 | 0.058 | 0.728", "0.50 | 1.02 | 0.219 | 0.338", "0.75 | 1.52 | (0.433) | 0.087", "1.00 | 2.03 | (0.599) | 0.000", "1.32 | 2.68 | (0.812) | 0.153", "1.63 | 3.31 | (1.269) | 0.617", "1.93 | 3.92 | (2.057) | 1.420", "2.24 | 4.54 | – | 2.626"]}, "host_crystal": {"primitive_cell_Å": ["-4.7596 0.0000 0.0000", "2.3798 -4.1219 0.0000", "-2.3798 1.3740 4.3321"], "supercell_matrix": [[-2, -3, -1], [0, 2, -1], [3, 0, -1]], "nearest_image_Å": 12.7, "means_over_directions_in_r²SCAN": {"optical_permittivity": 3.1, "static_permittivity": 10.1, "mean_longitudinal_optical_phonon_meV": 108}, "masses_of_one_band_and_valley_in_HSE06": {"electron": {"density_of_states": 0.38, "harmonic_mean": 0.38}, "hole": {"density_of_states": 2.1, "harmonic_mean": 0.9}}}, "notes_on_the_results": {"notes_with_values_in_HSE06_unless_they_name_another_method": ["In the search for starts this pair at +3 lay above its separated parts at every Fermi level, so there it isn't bound, and would last only while they can't move.", "In HSE06, DD-r²SCAN, HISS and r²SCAN the carrier changes its orbital on the defect between the minima. The curves keep to one orbital, so barriers beyond that change are less sure.", "In r²SCAN the level lies outside the gap, so one of the two charges would give up its carrier to a band."]}, "run_times": ["HSE06 relaxation and search for lower electronic states in our DFT code, 3 runs (190 atoms): 26 to 40 s each on one H100.", "HSE06 in our DFT code: both charges' relaxations, the points of both curves, and the searches for lower electronic states (190 atoms): 207 s on one H100.", "HSE06 relaxation of the perfect supercell, and band edges in the primitive cell, in our DFT code (190 atoms): 22 s on one H200.", "HSE06 electron–phonon couplings with the band edges in our DFT code (190 atoms): 191 s on one H100.", "DD-r²SCAN in our DFT code: both charges' relaxations, the points of both curves, and the searches for lower electronic states (190 atoms): 291 s on one H100.", "DD-r²SCAN relaxation of the perfect supercell, and band edges in the primitive cell, in our DFT code (190 atoms): 14 s on one H200.", "HISS in our DFT code: both charges' relaxations, the points of both curves, and the searches for lower electronic states (190 atoms): 312 s on one H100.", "HISS relaxation of the perfect supercell, and band edges in the primitive cell, in our DFT code (190 atoms): 28 s on one H200.", "r²SCAN in our DFT code: both charges' relaxations, the points of both curves, and the searches for lower electronic states (190 atoms): 1,058 s on 32 vCPUs (AMD EPYC 9755).", "r²SCAN relaxation of the perfect supercell, and band edges in the primitive cell, in our DFT code (190 atoms): 12 s on 32 vCPUs (AMD EPYC)."]}